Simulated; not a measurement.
{"title": "CH₂F₂ breaking its C–F bond, on bare α-Al₂O₃(1-102)", "sort": "an etchant's dissociation", "process": "chemical etching, by neutral molecules or atoms in a vacuum, with no ions, light or solvent", "equation": "the surface + CH₂F₂(g) → CH₂F (on 1 Al and 1 O) + F (on 1 Al)", "notation": "A star marks an atom that is bound to the rest of the solid, a dot a dangling bond, and (g) one molecule or atom in the gas.", "surface": "bare α-Al₂O₃(1-102).", "molecules": ["CH₂F₂, difluoromethane"], "series": [{"series": "A molecule breaks one of its bonds on a bare surface (the surface: bare α-Al₂O₃(1-102))", "what_changes": "the etchant", "here": "CH₂F₂"}, {"series": "A molecule breaks one of its bonds on a bare surface (the etchant: CH₂F₂)", "what_changes": "the surface and its site", "here": "bare α-Al₂O₃(1-102)"}], "method": {"slab": "The slab was cut from the bulk crystal, with 3 layers of five planes, of which the lowest is held. Its back is bare and relaxed. For this record DFT relaxed all but the 50 held atoms of the slab's 150 (Al₆₀O₉₀), in a periodic cell of 10.80 by 11.29 Å at 87° (1.22 nm²) that is 25 Å high. The cell's sides and the held atoms' places were set beforehand, with our DFT code, another plane-wave PAW code.", "dft": "Plane-wave PAW DFT in VASP 6.6.1, with a cutoff of 500 eV, the Γ point alone, Gaussian smearing of 0.01 eV and a dipole correction. Each gas is one molecule in a box, at the same cutoff. The PAW datasets are VASP's Al, C_GW_new, F_GW_new, H_GW and O_GW_new, whose projectors are applied in real space on slabs. Structures were converged on r²SCAN+rVV10's own forces, to 0.03 eV/Å unless a doubt says otherwise, by our optimiser, in which a learned potential only chooses the next point. Each energy is then a single point from a fresh start, with its total moment held at a whole number. Where a closed shell on a slab had orbitals that polarise easily, or a narrow gap, a start with opposed moments was tried too, and a triplet if that won, if the gap was narrow or, in r²SCAN+rVV10, if one atom had filled and empty levels close together. A molecule with a small gap was tried at other total moments. Other methods began from r²SCAN+rVV10's moments, and on a slab kept an open shell's total. The lowest state is given, and that search can miss a lower one. The values in HSE06-D3(BJ), rev-vdW-DF2 and RPBE are such single points on r²SCAN+rVV10's structures, and not those methods' own minima or saddles. RPBE has no dispersion term, so can put a state that dispersion binds, as it does a large adsorbed molecule, far too high. Short launches in RPBE start each run, seed its spins, and print the charges of r²SCAN+rVV10's orbitals, which they then hold still. Their energies and forces, of which VASP can warn, aren't used. HSE06's exact exchange is on VASP's coarser grid (PRECFOCK = Fast), which by an estimate puts about 1% of such cases off by 0.02 to 0.05 eV, or over 10% of a small value.", "search": "Paths were searched with the potential PET-MAD (PET-MAD-S 1.6, learned from r²SCAN without spin), with D3(BJ) added. From 3 choices of reacting atoms it relaxed 115 poses with the bonds half made, tried to climb from 11 of them to saddles, and drove the bonds from 10 other starts, and found 19 paths, repeats included. 6 of the lowest paths were then tried in DFT. The record gives one that runs downhill from the gas if there is one, and otherwise the lowest, preferring those without side reactions. Each saddle has a negative curvature in DFT, and was followed down on both sides. A lower path, or another reaction altogether, may exist. Any barrier between the gas and the path's start wasn't searched for in DFT. Beside those counts, a second search from 26 new starts, with another learned potential, offered DFT no further path. The lowest product was sought from poses of the whole gas, and then by 197 relaxations in another learned potential, with the fragments set down at random sites or as in like cases' products. DFT relaxed 4 of the forms that those searches gave. The times that are listed leave out those searches' runs on the potentials.", "zero_point_terms": "They are harmonic, from the vibrations of 15 atoms at and around the reacting bonds, with all the others held. DFT's are from central differences of 0.03 Å, which soften the turning of an X–H, so that a free H₂'s or HF's reads up to about 200i cm⁻¹. "}, "known_errors": ["This sort of step hasn't been checked against measurements. Where 17 saddles from the same search were set against experiments, mostly for small molecules on silicon and metals, r²SCAN+rVV10's energy from the gas was off by 0.38 eV on average (70% of their mean size), and too low in 16. These checks, and any counts of repeated searches, are from calculations in our DFT code, another code. The quickest 26 of 28 steps that were searched afresh in both codes had the same sort of outcome, though in one a search found only a part of the path. Their r²SCAN+rVV10 barriers and other energies differed by a mean 0.018 eV (under 2%), and by at most 0.05 eV but for two reaction energies (0.13 and 0.28 eV), whose searches probably found different products. The other 2 weren't compared.", "In a random 44 steps with a whole barrier, a harder search from another seed moved that by a mean 0.04 eV (3%), and lowered no highest saddle by over 0.05 eV, but in two it found only a barrier 0.3 or 0.5 eV (5 or 48%) higher. Of eight with a partial or stray path, it lowered one by 1.05 eV (75% of those barriers' mean). Of 11 with no barrier, it gave a saddle in one. ", "Energies are electronic ones, extrapolated to no smearing, with no zero-point, thermal or entropy terms and no spin–orbit coupling. They hold for this slab and coverage, and the slab's size wasn't varied for this case.", "The usual search tries only some starts, at nearby pairs of sites, so for a dissociation it can miss a much easier route, such as an attack from another side or by a farther atom."], "reacting_bonds": {"mechanism_searched": "One C–F bond parts. The halves were drawn towards open atoms of the surface, but are free to end anywhere, or to part further.", "site_and_mechanism": "with F drawn to Al and C to O", "bonds_to_break": ["F154–C151"], "pairs_that_the_search_drew_together": ["Al131–F154", "O147–C151"]}, "outcome": "One saddle was found on the path. The lowest product found with no other bond of the gas parted is another form of CH₂F (on 1 Al and 1 O) + F (on 1 Al).", "values": [{"quantity": "barrier", "definition": "The energy of the saddle less that of the adsorbed complex. The path itself starts 0.21 eV above the latter, and no barrier between those two was calculated.", "eV": {"r²SCAN+rVV10": 1.5, "HSE06-D3(BJ)": 1.61, "rev-vdW-DF2": 1.34, "RPBE": 1.27}, "agreement": "The slab's 3 methods with dispersion span 0.27 eV, or 18% of r²SCAN+rVV10's value.", "zero_point_term_to_add_eV": {"r²SCAN+rVV10": -0.07}}, {"quantity": "saddle's energy from the gas", "definition": "The energy of the saddle less that of the reactants apart. It's negative where the saddle lies below the gas's level.", "eV": {"r²SCAN+rVV10": 0.51, "HSE06-D3(BJ)": 0.82, "rev-vdW-DF2": 0.56, "RPBE": 1.26}, "agreement": "The slab's 3 methods with dispersion agree on the sign, and span 0.31 eV, or 61% of r²SCAN+rVV10's value. RPBE, without dispersion, has the same sign as r²SCAN+rVV10.", "zero_point_term_to_add_eV": {"r²SCAN+rVV10": -0.02}}, {"quantity": "reverse barrier", "definition": "The energy of the saddle less that of the path's end.", "eV": {"r²SCAN+rVV10": 2.55, "HSE06-D3(BJ)": 2.68, "rev-vdW-DF2": 2.38, "RPBE": 2.36}, "agreement": "The slab's 3 methods with dispersion span 0.30 eV, or 12% of r²SCAN+rVV10's value.", "zero_point_term_to_add_eV": {"r²SCAN+rVV10": -0.05}}, {"quantity": "adsorption energy", "definition": "The energy of the adsorbed complex less that of the reactants apart. It's negative where the gas binds, before it reacts. Only places near the reacting sites were searched.", "eV": {"r²SCAN+rVV10": -0.99, "HSE06-D3(BJ)": -0.79, "rev-vdW-DF2": -0.78, "RPBE": -0.01}, "agreement": "The slab's 3 methods with dispersion agree on the sign, and span 0.21 eV, or 21% of r²SCAN+rVV10's value.", "zero_point_term_to_add_eV": {"r²SCAN+rVV10": 0.05}}, {"quantity": "reaction energy", "definition": "The energy of the path's end less that of the reactants apart. It's negative where the step releases energy. The product is the minimum in which this path ends, and may not be the lowest.", "eV": {"r²SCAN+rVV10": -2.04, "HSE06-D3(BJ)": -1.86, "rev-vdW-DF2": -1.82, "RPBE": -1.1}, "agreement": "The slab's 3 methods with dispersion agree on the sign, and span 0.22 eV, or 11% of r²SCAN+rVV10's value. RPBE, without dispersion, has the same sign as r²SCAN+rVV10.", "zero_point_term_to_add_eV": {"r²SCAN+rVV10": 0.03}}, {"quantity": "reaction energy to the lowest product found", "definition": "The energy of the same bond's splitting, to the lowest product of a separate search over sites and conformers, which a learned potential proposed and DFT relaxed. No path to that product was calculated. This case's series take this value. In it C151 is bonded to H153, H152, O141 and F155; F154 is bonded to Al131.", "eV": {"r²SCAN+rVV10": -2.29, "HSE06-D3(BJ)": -2.05, "rev-vdW-DF2": -2.08, "RPBE": -1.3}, "agreement": "The slab's 3 methods with dispersion agree on the sign, and span 0.24 eV, or 10% of r²SCAN+rVV10's value. RPBE, without dispersion, has the same sign as r²SCAN+rVV10."}], "rate_constants": {"about": "log₁₀ of rates in s⁻¹ over one saddle at one site, by harmonic transition-state theory. Each takes its method's energies, and r²SCAN+rVV10's quantum vibrations of the atoms that the zero-point terms cover, with those under 50 cm⁻¹ raised to that. The spread is that of the methods with dispersion. It isn't the whole error, since tunnelling, other paths, anharmonic motion and the other atoms' entropy are left out. None is given where a barrier is too low for the theory, or from a molecule that the method binds by under 3kT. They haven't been checked against measurements, and aren't rates of growth or etching.", "tables": [{"of": "From the gas over the saddle. It's for a free site and an ideal gas at 1 Torr, and holds while adsorbed molecules mostly desorb again. None is given where they would mostly fill the site.", "rates": [{"celsius": 250, "log10_per_second": {"r²SCAN+rVV10": -3.9, "HSE06-D3(BJ)": -6.9, "rev-vdW-DF2": -4.3, "RPBE": -11.1}, "spread_in_decades": 3.0}, {"celsius": 600, "log10_per_second": {"r²SCAN+rVV10": -1.5, "HSE06-D3(BJ)": -3.3, "rev-vdW-DF2": -1.8, "RPBE": -5.9}, "spread_in_decades": 1.8}]}, {"of": "From the adsorbed complex over the saddle. The molecule can desorb instead, so this doesn't rank gases by how readily they react.", "rates": [{"celsius": 25, "log10_per_second": {"r²SCAN+rVV10": -11.5, "HSE06-D3(BJ)": -13.3, "rev-vdW-DF2": -8.7, "RPBE": null}, "spread_in_decades": 4.6}, {"celsius": 250, "log10_per_second": {"r²SCAN+rVV10": -0.8, "HSE06-D3(BJ)": -1.9, "rev-vdW-DF2": 0.8, "RPBE": null}, "spread_in_decades": 2.7}, {"celsius": 600, "log10_per_second": {"r²SCAN+rVV10": 4.9, "HSE06-D3(BJ)": 4.2, "rev-vdW-DF2": 5.8, "RPBE": null}, "spread_in_decades": 1.6}]}, {"of": "Backwards from the path's end over the saddle.", "rates": [{"celsius": 25, "log10_per_second": {"r²SCAN+rVV10": -29.5, "HSE06-D3(BJ)": -31.8, "rev-vdW-DF2": -26.8, "RPBE": -26.4}, "spread_in_decades": 5.0}, {"celsius": 250, "log10_per_second": {"r²SCAN+rVV10": -11.2, "HSE06-D3(BJ)": -12.5, "rev-vdW-DF2": -9.6, "RPBE": -9.4}, "spread_in_decades": 2.9}, {"celsius": 600, "log10_per_second": {"r²SCAN+rVV10": -1.4, "HSE06-D3(BJ)": -2.2, "rev-vdW-DF2": -0.5, "RPBE": -0.4}, "spread_in_decades": 1.7}]}]}, "states": {"about": "All of these are r²SCAN+rVV10's, unless a key names another method. An atom's number is its place in the cell, and a bonded neighbour is any atom within about 1.3 times the sum of the covalent radii, which at a saddle can be a mere contact. Energies count from the surface before the step, with any arriving gas far away. An imaginary wavenumber is from DFT's curvature along a direction that the optimiser's model gave, so its size is roughly a lower limit. Stiff vibrations are the harmonic ones above 1300 cm⁻¹, of the atoms around the reacting bonds alone. A slab's gap and edges are those of the whole thin slab at its k-points, surface states and underside included, so they aren't the material's own. Where a molecule has no bound empty level, its LUMO is a state of its box. The dipole is the whole cell's, and is positive where its positive end is on top. Bader's charges are from VASP's smooth valence density, in basins that critic2 found, and in tests lay up to 0.23 e from those of our DFT code (about 6% of Si's, and 10% of H's). ", "in_order": [{"state": "the surface before the step", "is": "a minimum", "bonded_neighbours_Å": {"Al131": "O141 1.77, O146 1.83, O101 1.87, O121 1.89, O126 1.98", "O147": "Al136 1.77, Al132 1.83, Al117 1.93"}, "bader_charges_e": {"Al131": 2.5, "O147": -1.65}, "gap_eV": {"r²SCAN+rVV10": 4.76, "HSE06-D3(BJ)": 5.74}, "band_edges_from_the_vacuum_eV": {"r²SCAN+rVV10": {"highest_filled": -6.57, "lowest_empty": -1.81}, "HSE06-D3(BJ)": {"highest_filled": -7.38, "lowest_empty": -1.64}}, "dipole_e_Å": -0.01}, {"state": "the arriving gas", "is": "a molecule of CH₂F₂", "lengths_Å": {"F154–C151": 1.36}, "stiff_vibrations_per_cm": [1437, 1518, 3028, 3103], "bonded_neighbours_Å": {"C151": "H152 1.09, H153 1.09, F154 1.36, F155 1.36", "F154": "C151 1.36"}, "bader_charges_e": {"C151": 1.16, "F154": -0.67}, "homo_lumo_gap_eV": {"r²SCAN+rVV10": 8.4, "HSE06-D3(BJ)": 9.16}}, {"state": "the adsorbed complex", "is": "a minimum off the path, the lowest that was found with the gas whole, which may lie at another site", "energy_eV": -0.99, "lengths_Å": {"F154–C151": 1.39, "F155–Al138": 2.12, "F154–Al131": 2.12}, "stiff_vibrations_per_cm": [1419, 1488, 3068, 3193], "bonded_neighbours_Å": {"Al131": "O141 1.79, O146 1.83, O121 1.91, O101 1.92, O126 1.99, F154 2.12", "Al138": "O149 1.78, O143 1.83, O127 1.92, O108 1.92, O121 1.99, F155 2.12", "C151": "H152 1.09, H153 1.09, F154 1.39, F155 1.39", "F154": "C151 1.39, Al131 2.12", "F155": "C151 1.39, Al138 2.12"}, "bader_charges_e": {"Al131": 2.51, "Al138": 2.52, "C151": 0.97, "F154": -0.7, "F155": -0.69, "sum over the atoms from the gas": -0.04}, "gap_eV": {"r²SCAN+rVV10": 4.75, "HSE06-D3(BJ)": 5.73}, "dipole_e_Å": 0.45, "other_bonds_since_the_reactants": "Al138–F155 formed"}, {"state": "the path's start", "is": "a minimum", "energy_eV": -0.78, "lengths_Å": {"F154–C151": 1.44, "Al131–F154": 1.97, "O147–C151": 3.25}}, {"state": "the saddle", "is": "a saddle", "energy_eV": 0.51, "lengths_Å": {"F154–C151": 2.04, "Al131–F154": 1.78, "O147–C151": 2.27}, "imaginary_wavenumber_per_cm": 257, "stiff_vibrations_per_cm": [1432, 3180, 3419], "bonded_neighbours_Å": {"Al131": "F154 1.78, O146 1.82, O141 1.83, O121 2.01, O126 2.02, O101 2.10", "O147": "Al136 1.82, Al132 1.88, Al117 2.07", "C151": "H153 1.07, H152 1.08, F155 1.29", "F154": "Al131 1.78"}, "bader_charges_e": {"Al131": 2.52, "O147": -1.54, "C151": 0.77, "F154": -0.77, "sum over the atoms from the gas": -0.17}, "gap_eV": {"r²SCAN+rVV10": 3.01, "HSE06-D3(BJ)": 4.22}, "dipole_e_Å": 0.09}, {"state": "the path's end", "is": "a minimum", "energy_eV": -2.04, "lengths_Å": {"F154–C151": 3.16, "Al131–F154": 1.69, "O147–C151": 1.36}, "stiff_vibrations_per_cm": [1380, 1537, 3033, 3125], "bonded_neighbours_Å": {"Al131": "F154 1.69, O141 1.82, O146 1.84, O121 2.04, O126 2.11, O101 2.25", "O147": "C151 1.36, Al136 1.87, Al132 2.09, Al117 2.30", "C151": "H152 1.09, H153 1.10, O147 1.36, F155 1.48", "F154": "Al131 1.69"}, "bader_charges_e": {"Al131": 2.52, "O147": -1.44, "C151": 0.99, "F154": -0.87, "sum over the atoms from the gas": -0.3}, "gap_eV": {"r²SCAN+rVV10": 4.73, "HSE06-D3(BJ)": 5.72}, "dipole_e_Å": -0.08, "other_bonds_since_the_reactants": "Al132–F155 formed, and O101–Al131 parted"}]}, "structures": {"about": "Positions in Å of the reacting groups and the atoms that hold them, with the vacuum along +z. The minima and saddles are r²SCAN+rVV10's. The slab is periodic in its plane, so two bonded atoms may be printed a cell apart.", "the path's start": "O101 2.39 0.93 12.88; Al117 4.60 3.48 13.30; O121 4.73 1.80 14.06; O126 3.95 -0.72 14.08; Al131 3.10 0.97 14.68; Al132 5.51 5.51 14.58; Al136 2.43 4.26 14.56; O141 2.20 2.50 15.00; O146 1.71 -0.18 14.99; O147 4.15 4.33 15.01; C151 3.88 2.05 17.30; H152 2.90 2.13 17.78; H153 4.13 2.86 16.61; F154 3.81 0.85 16.52; F155 4.84 1.83 18.20", "the saddle": "O101 2.39 0.92 12.89; Al117 4.60 3.47 13.28; O121 4.74 1.81 14.06; O126 3.95 -0.73 14.09; Al131 3.11 0.94 14.87; Al132 5.52 5.52 14.58; Al136 2.39 4.27 14.53; O141 2.18 2.51 14.98; O146 1.68 -0.19 15.00; O147 4.12 4.36 15.08; C151 4.22 2.88 16.80; H152 3.15 2.94 16.65; H153 4.95 2.59 16.08; F154 3.77 0.90 16.52; F155 4.67 3.21 17.96", "the path's end": "O101 2.38 0.92 12.87; Al117 4.62 3.44 13.21; O121 4.72 1.84 14.07; O126 3.95 -0.73 14.09; Al131 3.12 0.99 14.99; Al132 5.63 5.57 14.62; Al136 2.27 4.24 14.52; O141 2.14 2.52 14.98; O146 1.68 -0.16 15.01; O147 4.01 4.38 15.21; C151 4.50 4.08 16.44; H152 3.90 4.46 17.27; H153 4.81 3.04 16.58; F154 3.86 0.98 16.51; F155 5.74 4.89 16.49"}, "run_times": ["search for the step's paths with the learned potential PET-MAD and D3(BJ) (155 atoms): 2,447 s on 16 vCPUs (AMD EPYC).", "starts for a second search with the learned potential PET-MAD and D3(BJ) (155 atoms): 491 s on 8 vCPUs (AMD EPYC).", "searches for saddles and their ends with a learned potential, and not DFT (155 atoms): 142 s on one shared H100.", "r²SCAN+rVV10 relaxation in VASP, with the learned potential PET-MAD choosing the steps, 8 runs (150 to 155 atoms): 249 to 512 s each on 32 vCPUs (AMD EPYC, Intel Xeon).", "r²SCAN+rVV10 single point in VASP, after a rough start in RPBE, 11 runs (150 to 155 atoms): 253 to 379 s each on 32 vCPUs (AMD EPYC, Intel Xeon).", "r²SCAN+rVV10 relaxation of a molecule in VASP, with the learned potential PET-MAD choosing the steps (5 atoms): 182 s on 8 vCPUs (AMD EPYC).", "r²SCAN+rVV10 single point of a molecule in VASP, after a rough start in RPBE (5 atoms): 83 s on 8 vCPUs (Intel Xeon).", "r²SCAN+rVV10 search for saddles and their ends in VASP, with the learned potential PET-MAD choosing the steps (155 atoms): 7,892 s on 32 vCPUs (AMD EPYC).", "rev-vdW-DF2 single point in VASP, after a rough start in RPBE, 5 runs (150 to 155 atoms): 195 to 277 s each on 16 vCPUs (AMD EPYC, Intel Xeon).", "RPBE single point in VASP, after a rough start in RPBE, 5 runs (150 to 155 atoms): 190 to 297 s each on 16 vCPUs (AMD EPYC, Intel Xeon).", "HSE06-D3(BJ) single point in VASP, after a rough start in RPBE, 5 runs (150 to 155 atoms): 417 to 972 s each on 32 vCPUs (AMD EPYC).", "rev-vdW-DF2 single point of a molecule in VASP, after a rough start in RPBE (5 atoms): 37 s on 8 vCPUs (AMD EPYC).", "RPBE single point of a molecule in VASP, after a rough start in RPBE (5 atoms): 20 s on 8 vCPUs (AMD EPYC).", "HSE06-D3(BJ) single point of a molecule in VASP, after a rough start in RPBE (5 atoms): 31 s on 8 vCPUs (AMD EPYC).", "r²SCAN+rVV10 force constants by finite differences in VASP, 4 runs (150 to 155 atoms): 4,494 to 17,792 s each on 32 vCPUs (AMD EPYC, Intel Xeon).", "r²SCAN+rVV10 force constants by finite differences in VASP (5 atoms): 788 s on 8 vCPUs (AMD EPYC)."]}